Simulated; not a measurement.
{"formula": "Ca2LaRh2", "space_group": "Immm", "property": "optical response and colour of a metal", "method": {"name": "r²SCAN", "program": "dft", "known_error": "In our tests on 21 metals, its reflectance near 633 nm missed the measured one by 4 percentage points in the median, but by 19 to 28 in copper, TiN and AuAl₂, and in an earlier test by 38 in VN."}, "notes": ["The spectrum is that of independent particles, without local fields or spin–orbit coupling. The free electrons' damping isn't calculated, but taken as 0.1 eV. The transitions between bands are smeared by 0.1 eV, and their lifetimes, which would smooth peaks and dips, are left out.", "A reflectance is a flat surface's at normal incidence, and the colour is that of its mirror reflection in daylight. They and ε are means over polarisations. The film is free-standing and has that mean ε, and the sunlight is AM1.5G. The sphere is far smaller than the wavelength, and a value for a range is a mean over photon energy. The dip is the lowest clear local minimum from 390 to 750 nm, and its place is only rough.", "r²SCAN misplaces the f levels of La, so the transitions from or to them are unreliable.", "The lowest plasmon is taken as the first energy at which ε₁ rises through zero with an ε₂ under 2, or under 5 if that zero is sharp. The strongest peak of energy loss can lie far higher. Over 8 eV ε₁ often grazes zero, so the plasmon can be many eV wide, and another zero could have counted. Its energy hasn't been tested against measurement."], "structure": {"cell": {"a": 4.238, "b": 6.169, "c": 9.49}, "sites": [["Ca", "4i", 0, 0, 0.308], ["La", "2b", 0, 0.5, 0.5], ["Rh", "4g", 0, 0.2801, 0]], "relaxed_in": "r²SCAN", "starting_structure": "a calculated one from the Alexandria database"}, "values": {"unscreened_plasma_energy_of_free_electrons_eV": 3.22, "least_unscreened_plasma_energy_over_polarisations_eV": 2.53, "polarisation_of_plasmon_and_onset": "along b", "lowest_plasmon_eV": 10.48, "interband_onset_eV": null, "reflectance_percent": {"450 nm": 53, "550 nm": 54, "633 nm": 48, "650 nm": 48}, "permittivity_at_633_nm": {"ε1": 5.1, "ε2": 18}, "dip_in_reflectance": {"wavelength_nm": 630, "reflectance_percent": 48}, "interband_ε2": {"0.5 eV": 41, "0.75 eV": 31, "1 eV": 22, "1.25 eV": 20, "1.5 eV": 19, "2 eV": 19, "3 eV": 12, "5 eV": 5.5}, "colour_CIELAB": {"L*": 78, "a*": -5, "b*": -1, "C*": 5}, "sunlight_absorbed_by_an_opaque_piece_percent": 47, "daylight_through_a_10_nm_film_percent": 22, "width_of_hyperbolic_range_eV": 0.0, "absorption_of_a_small_sphere_in_water_um2_per_um3": {"400 to 700 nm": 16, "700 to 1350 nm": 6.4}, "mean_interband_ε2_from_800_to_2500_nm": 26}, "ground_state": {"method": "r²SCAN", "program": "dft", "energy_above_hull_meV_per_atom": 37, "magnetic_order": "none"}, "notes_on_the_results": {"notes": ["The free electrons' plasma energy is 3.22 eV (3.0 along a, 3.9 along b and 2.5 along c). The plasmon is given for light polarised along b, where the crystal conducts best. That polarisation's ε₁ first rises through zero at 1.10 eV, but with an ε₂ of 24 that is too damped to count as a plasmon. The lowest zero that is sharp, or has little loss, is the plasmon at 10.48 eV.", "Up to 8 eV, the mean ε₂ of the transitions between bands has a local peak of 42 at 0.5 eV. For light polarised along b, the ε₂ of the transitions between bands is already over 1 at 0.3 eV, the lowest energy that is looked at, so no onset is given. A clear window, in which it stays under 1 just above the plasmon, is looked for only where the plasmon lies under 5 eV.", "At 633 nm, by axis, ε is 8.0 + 20i along a, 3.0 + 23i along b and 4.3 + 12i along c. Depending on the polarisation, it reflects 49% along a, 54% along b and 41% along c, a contrast of 14 points by the unrounded values.", "The absorption of a small sphere of it in water has no strong, clear peak between 0.5 and 5 eV, but rises to 80 μm² per μm³ by 5 eV. The sphere's plasmon needs ε₁ near −3.5 and a small ε₂.", "From 0.39 eV to 1.23 eV, ε₁ is negative for one polarisation and positive for another, and that is the widest of several such stretches. But to count as hyperbolic it has to be larger in size than ε₂ in both, and no such range is 0.05 eV wide. Within that stretch it comes nearest at 0.88 eV, where ε is 8.2 + 25i along a, −9.0 + 29i along b and −6.2 + 23i along c."]}, "run_times": {"this_property": ["r²SCAN single point with independent-particle optics (5 atoms, 576 k-points, 288-point k-mesh for the optics, 100 bands, k·p interpolation between the k-points): 64 s on 4 vCPUs (AMD EPYC)."]}}